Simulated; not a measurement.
{"property": "capture of carriers at a defect's level", "host": "α-quartz SiO₂", "formula": "SiO2", "space_group": "P3_221", "defect": "S on a site of O next to an interstitial O", "symbol": "S_O–O_i", "level": "(0/-1)", "method": "Every value is calculated by DFT, and not measured, in our plane-wave PAW DFT code. Each is under its method's name: the screened hybrid HSE06; DD-r²SCAN, which is r²SCAN with a share of 1/ε∞ = 0.417 of unscreened exact exchange; the middle-range hybrid HISS; or plain r²SCAN, whose gap is too narrow. The cell has 144 sites, on r²SCAN's lattice, with one mean-value k-point and smooth cutoffs centred on 510 eV (HSE06 and HISS) and 540 eV (DD-r²SCAN and r²SCAN). Each charge's start came from a search of many sites, shapes and spins in r²SCAN and HSE06, on an earlier build. HSE06 relaxed those starts. To find two states that a downhill path joins, one charge's structure is then given the other charge and relaxed. Each method relaxed both states at those spins, and followed each along the line through the minima, with closed shells kept unpolarised. Lower electronic states were searched for at both minima's structures, and not at the other points. The points take a looser SCF tolerance than the default, which moved a test's energy by under 0.2 meV. Where the carrier leaves its orbital on the defect, the difference of the two curves is extended as a straight line. Levels have Kumagai and Oba's correction (Phys. Rev. B 89, 195205), and count from that method's own band edges. The ions beyond the cell are added, as a second vibration that a point charge displaces, to the relaxation energies, Huang–Rhys factors, light, barriers and cross-sections. Cross-sections follow Alkauskas, Yan and Van de Walle (Phys. Rev. B 90, 075202), on each method's anharmonic curves. All take HSE06's electron–phonon coupling with the bands within 26 meV of the edge, uncorrected for the cell's charge, and a point charge's Sommerfeld factor at HSE06's harmonic mean mass. That analysis is by our own code. There is no spin–orbit coupling, dispersion term, vibrational entropy or narrowing of the gap by vibrations.", "lab_check": {"result": "This kind missed most of the marks that were set before it was compared with measurements. Only its levels passed. The figures are HSE06's, mostly for Si, Ge and GaN, and no gate oxide or silicon nitride was checked.", "levels": "Passed in HSE06 and DD-r²SCAN, and missed in the other two. 55 of 57 were found, and missed by 0.13 eV on average (10% of the gap), and by up to 0.67. DD-r²SCAN's missed by 0.13, HISS's by 0.18 and r²SCAN's by 0.28. Differences within a host missed by 0.14 eV, which is 90% of their mean size, though those over 0.2 eV had the right sign in 93% of pairs. The only three in oxides (Ga₂O₃ and ZnO) were all about 0.4 eV too shallow (34 to 71% of their depth). HSE06's gaps of GaN and AlN are 8% too narrow, and the other hybrids' 5 to 16% too wide. Oxides' gaps may be further off.", "relaxation_energies": "Missed. 20 were too large by 0.17 eV on average (53% of the measured mean), as an offset and not a factor, and the other hybrids' were larger still. In GaN about 0.07 eV of that comes from how the measured ones are defined. Changes within a host were good to 28%, and those over 0.1 eV had the right sign in 96% of pairs. Ten phonon energies were 37% too low, largely as they leave out the ions beyond the cell.", "light": "Missed. All 16 energies were too low, by 0.45 eV on average (17%; DD-r²SCAN's missed by 12% and HISS's by 11%) and by up to 1.3 in ZnO, though changes over 0.2 eV within a host all had the right sign. Ten widths in GaN were within 11% on average, but their order was unreliable.", "cross_sections": "Missed badly. 30 of 44 got a value. The 16 that release under three times their relaxation energy were off by a median factor of 10, and by up to 10⁵. The other 14 were off by a median factor of about 6,000, and by up to 10¹⁰ or more, nearly all too low, as were all 7 at attractive centres.", "barriers": "Missed. The cross-sections' own had a value for only 11, which missed by 0.02 eV on average, or as much as their size. Of the 16 classical barriers on the curves, 8 were under 0.1 eV, and the rest were 0.12 to 2.3 eV. So a high barrier or a small cross-section here doesn't show that the real capture is slow."}, "known_error": "A random sample, of 69 levels of 25 defects, was repeated in HSE06 in a cell about twice as large, at one k-point. In gaps over 2 eV the levels moved by 0.3% of the gap on average, the relaxation energies by 1.5% of their mean and the barriers by 5% of theirs. In narrower gaps those were 1.3%, 7% and 27%, the last mostly in a few cases. Cross-sections typically moved under twofold, but at worst by over 10⁵ (in Ge). By the later, fuller set of those repeats, about one in nine distances between the minima, and one in seven Huang–Rhys factors, moved by 10% or more. Searching 26 crossings in all coordinates changed their barriers by about 20% of their mean, and lowered 5 by over 0.1 eV. In a small cell, VASP's HSE06 repeated 172 sums of the two relaxation energies to 0.3% of their mean in the wider gaps, and to 0.5% in the narrower. In one more it ended in another electronic state, and was 55% higher. A barrier that rests on an extended curve is rough. Searching 61 defects again, with three times the random moves, found a lower state at 7 of their 183 stable charges (4%).", "definitions": "Q is the mass-weighted distance along the straight line from the higher charge's minimum (x = 0) to the lower's (x = 1). A charge's relaxation energy is its energy at the other's structure above its own minimum. Its phonon energy is from the cell's curvature along Q about that minimum, and its Huang–Rhys factor counts the phonons in its relaxation. A barrier on the curves is the least classical energy at which the two states meet, with the carrier at its band's edge. Tunnelling or a crossing off the line can make a real activation energy far lower, and a repulsive centre's field adds to it. Marcus's is (released − λ)²/4λ, for the mean relaxation energy λ, where the two are within twofold. A capture is inverted if it releases more than the final charge's relaxation energy. Light's energies are vertical ones, between the level and that band's edge. They're given where they lie in the gap and both charges keep the carrier on the defect, and don't show that it glows. A width is at half height, for a Gaussian. It takes one vibration along the line for all those in the cell, and so is narrower than they would give wherever soft and stiff ones both take part. A cross-section is for direct capture by many phonons alone, into one final structure, and is the coefficient over √(3kT/m), with the density-of-states mass. It leaves out capture through excited or hydrogen-like states, other vibrations, Auger capture and light, so a real one can be far larger. The carrier is taken to be in its band, though many oxides trap holes by themselves. A host's atom between the sites, with an empty site beside it, has sometimes just swung aside by about 1 Å, with its bonds whole. A small v is a vacancy.", "notes_with_values_in_HSE06_unless_they_name_another_method": ["Some of these results are doubtful; see the notes after them."], "band_gap_eV": {"HSE06": 7.82, "DD-r²SCAN": 10.58, "HISS": 8.97, "r²SCAN": 6.61}, "level_above_valence_band_eV": {"HSE06": 5.36, "DD-r²SCAN": 6.97, "HISS": 6.05, "r²SCAN": 4.34}, "distance_between_the_minima_u½Å": {"HSE06": 7.48, "DD-r²SCAN": 9.8, "HISS": 9.84, "r²SCAN": 7.61}, "longest_move_of_an_atom_Å": {"HSE06": 1.01, "DD-r²SCAN": 1.04, "HISS": 1.1, "r²SCAN": 1.05}, "part_of_each_relaxation_energy_from_ions_beyond_the_cell_eV": 0.33, "states": [{"charge": 0, "net_spin_μB": 0, "structure_in_HSE06": "One S lies 0.90 Å from a 2-fold site of O, with 1 O at 1.66 Å and 1 Si at 2.06 Å. Of the host's other atoms, these have drawn apart: Si–O from 1.61 to 2.63 Å.", "relaxation_energy_eV": {"HSE06": 3.14, "DD-r²SCAN": 3.72, "HISS": 3.59, "r²SCAN": 2.87}, "phonon_energy_meV": {"HSE06": 26, "DD-r²SCAN": 38, "HISS": 39, "r²SCAN": 26}, "Huang_Rhys_factor": {"HSE06": 110.0, "DD-r²SCAN": 91.0, "HISS": 85.0, "r²SCAN": 100.0}}, {"charge": -1, "net_spin_μB": 1, "structure_in_HSE06": "One S lies between the sites, with 1 Si at 2.09 Å and 1 O at 2.39 Å. One O lies between the sites, with 2 Si at 1.59 to 1.78 Å. A 2-fold site of O is empty, 1.27 Å from the S and 1.14 Å from the O. Those two atoms are 2.39 Å apart.", "relaxation_is_a_rough_one_from_an_extended_curve_in": "HSE06 and r²SCAN", "relaxation_energy_eV": {"HSE06": 3.1, "DD-r²SCAN": 3.34, "HISS": 3.33, "r²SCAN": 3.15}, "phonon_energy_meV": {"HSE06": 33, "DD-r²SCAN": 32, "HISS": 32, "r²SCAN": 32}, "Huang_Rhys_factor": {"HSE06": 88.0, "DD-r²SCAN": 98.0, "HISS": 97.0, "r²SCAN": 90.0}}], "electron_capture": {"reaction": "S_O–O_i(0) + e⁻ → S_O–O_i(-1)", "centre": "neutral", "energy_released_eV": {"HSE06": 2.46, "DD-r²SCAN": 3.61, "HISS": 2.93, "r²SCAN": 2.27}, "barrier_rests_on_an_extended_curve_in": "DD-r²SCAN and r²SCAN", "barrier_on_the_curves_eV": {"HSE06": 0.09, "DD-r²SCAN": 0.02, "HISS": 0.03}, "Marcus's_barrier_eV": {"HSE06": 0.03, "DD-r²SCAN": 0.0, "HISS": 0.02, "r²SCAN": 0.05}, "emitted_light_eV": {"DD-r²SCAN": 0.27}, "absorbed_light_that_frees_the_carrier_eV": {"HSE06": 5.6, "DD-r²SCAN": 7.33, "HISS": 6.52, "r²SCAN": 5.14}, "doubts_on_the_cross_section": "The coupling along the line is very weak, as it is where symmetry forbids it, so other vibrations, or a band just past the edge, may carry the capture.", "direct_multiphonon_cross_section_at_300_K_cm²": {"HSE06": 1.1e-17, "r²SCAN": 1.7e-18}, "in_HSE06": {"coupling_eV_per_u½Å": 0.0014, "coupling_taken_at": "S_O–O_i(-1)", "Sommerfeld_factor_at_300_K": 1.0, "coefficient_at_300_K_cm³_per_s": 1.8e-10, "cross_section_cm²": {"150 K": 6.2e-18, "450 K": 1.4e-17}, "its_activation_energy_near_300_K_eV": 0.02}}, "hole_capture": {"reaction": "S_O–O_i(-1) + h⁺ → S_O–O_i(0)", "centre": "attractive", "energy_released_eV": {"HSE06": 5.36, "DD-r²SCAN": 6.97, "HISS": 6.05, "r²SCAN": 4.34}, "barrier_rests_on_an_extended_curve_in": "HSE06", "barrier_on_the_curves_eV": {"DD-r²SCAN": "not found, as the level stops moving", "HISS": "not found, as the level stops moving"}, "Marcus's_barrier_eV": {"HSE06": 0.4, "DD-r²SCAN": 0.84, "HISS": 0.48, "r²SCAN": 0.15}, "emitted_light_eV": {"HSE06": 2.22, "DD-r²SCAN": 3.25, "HISS": 2.46, "r²SCAN": 1.47}, "its_width_at_0_K_eV": {"HSE06": 0.62, "r²SCAN": 0.59}, "absorbed_light_that_frees_the_carrier_eV": {"DD-r²SCAN": 10.31}, "doubts_on_the_cross_section": "In r²SCAN the curves cross close to the minimum at which the coupling was taken, where a coupling that is linear in the move vanishes, so the cross-section may be off tenfold or more, mostly by being too small. An attractive centre often captures much faster through its hydrogen-like states.", "direct_multiphonon_cross_section_at_300_K_cm²": {"HSE06": 3.7e-23, "r²SCAN": 2.6e-19}, "in_HSE06": {"coupling_eV_per_u½Å": 0.0083, "coupling_taken_at": "S_O–O_i(-1)", "Sommerfeld_factor_at_300_K": 63.0, "coefficient_at_300_K_cm³_per_s": 2.1e-16, "cross_section_cm²": {"150 K": 1.6e-23, "450 K": 1.3e-22}, "its_activation_energy_near_300_K_eV": 0.06}}, "agreement_between_methods": {"the_level_lies": {"in the gap's upper half": "HSE06, DD-r²SCAN, HISS and r²SCAN"}, "the_lower_barrier_on_the_curves_is": {"the electron's": "HSE06 and r²SCAN"}, "the_electron's_capture_is": {"not inverted": "HSE06, HISS and r²SCAN", "inverted": "DD-r²SCAN"}, "the_hole's_capture_is": {"inverted": "HSE06, DD-r²SCAN, HISS and r²SCAN"}, "range_of_λ_among_the_hybrids_as_percent_of_its_mean": 12}, "atoms_in_HSE06": {"orbital_that_takes_the_carrier": "By Löwdin's projections at x = 0.44 and one k-point, which can make like atoms differ, it has 60% on S1 (mostly p) and 27% on O1 (mostly p), and 0% on the half of the atoms that is furthest from the defect.", "bonds_and_near_distances_that_change_most_Å_from_0_to_-1": ["Si1–O1 2.630 → 1.778", "S1–O1 1.658 → 2.394", "O2–Si1 1.597 → 1.708", "Si1–O3 1.601 → 1.650", "Si2–O1 1.626 → 1.587", "O4–Si1 1.610 → 1.645"], "columns": "atom | place at x = 0, in Å from the defect's middle | move to x = 1, in Å | moments at x = 0 and 1, in μB | Bader charges likewise", "nearest_atoms": ["S1 | 0.00 0.00 0.00 | -0.39 -0.04 -0.20 | 0.00 0.69 | -0.13 -0.81", "O1 | 0.81 1.44 0.17 | 0.81 -0.43 0.41 | 0.00 0.17 | -1.43 -1.58", "Si1 | 1.77 -0.90 -0.58 | -0.13 0.38 0.24 | 0.00 0.02 | 3.24 3.28", "Si2 | 0.61 2.25 1.57 | 0.18 -0.30 -0.02 | 0.00 0.02 | 3.34 3.33", "O2 | 1.22 -2.28 -1.16 | 0.05 0.25 0.11 | 0.00 0.01 | -1.68 -1.68", "O3 | 2.57 0.00 -1.63 | -0.01 0.07 0.06 | 0.00 0.00 | -1.67 -1.67", "O4 | 2.73 -1.19 0.68 | -0.11 0.02 0.14 | 0.00 0.00 | -1.67 -1.67", "O5 | -0.03 3.61 0.98 | 0.14 -0.41 -0.21 | 0.00 0.00 | -1.67 -1.68"]}, "curves_in_HSE06": {"columns": "x | Q in u½Å | the cell's energy in eV above its own minimum, of S_O–O_i(0) | of S_O–O_i(-1). Brackets mark a point that the curve leaves out, as one charge's electrons are changing their state there or before it, and a dash one that wasn't obtained.", "points": ["-0.66 | -4.91 | 2.638 | –", "-0.50 | -3.76 | 1.433 | –", "-0.34 | -2.56 | 0.623 | (3.603)", "-0.18 | -1.34 | 0.160 | (3.109)", "0.00 | 0.00 | 0.000 | (2.695)", "0.11 | 0.83 | 0.056 | 2.400", "0.22 | 1.66 | 0.210 | 2.082", "0.33 | 2.49 | 0.443 | 1.746", "0.44 | 3.33 | 0.734 | 1.382", "0.56 | 4.16 | 1.067 | 1.000", "0.67 | 4.99 | 1.433 | 0.627", "0.78 | 5.82 | 1.836 | 0.307", "0.89 | 6.65 | 2.289 | 0.083", "1.00 | 7.48 | 2.809 | 0.000", "1.15 | 8.58 | 3.588 | 0.167", "1.27 | 9.54 | (4.348) | 0.617", "1.41 | 10.53 | – | 1.412", "1.54 | 11.55 | – | 2.604"]}, "host_crystal": {"primitive_cell_Å": ["4.9192 0.0000 0.0000", "-2.4596 4.2602 0.0000", "0.0000 0.0000 5.4160"], "supercell_matrix": [[-2, 1, 0], [-2, -3, 0], [2, 1, 2]], "nearest_image_Å": 13, "means_over_directions_in_r²SCAN": {"optical_permittivity": 2.4, "static_permittivity": 4.5, "mean_longitudinal_optical_phonon_meV": 124}, "masses_of_one_band_and_valley_in_HSE06": {"electron": {"density_of_states": 0.49, "harmonic_mean": 0.49}, "hole": {"density_of_states": 4.2, "harmonic_mean": 3.0}}}, "notes_on_the_results": {"notes_with_values_in_HSE06_unless_they_name_another_method": ["This S_O–O_i(0) lies 0.14 eV above the lowest that was found at that charge, and so is metastable. The level between the two charges' lowest states is at 5.50 eV from the valence band's edge.", "At the other charge's structure S_O–O_i(0) has a lower electronic state than the one whose values are given: by 0.30 eV in HSE06 (net spin 2 μB), 0.78 eV in DD-r²SCAN (net spin 2 μB), 0.60 eV in HISS (net spin 2 μB) and 0.30 eV in r²SCAN (net spin 2 μB).", "In S_O–O_i(-1), S has left its site.", "S_O–O_i(-1) is never the lowest charge (a negative U), by at least 0.26 eV: 0 and -2 are equal at 5.24 eV from the valence band's edge.", "In HSE06, DD-r²SCAN, HISS and r²SCAN an atom moves by over 0.6 Å, so one straight vibration describes the change only roughly.", "In DD-r²SCAN and HISS an atom ended over 0.25 Å from its start, so the values are for another structure than HSE06's.", "In DD-r²SCAN and HISS the level stops moving along the line before it reaches the valence band. An excited state, which an extended curve may follow, or other motions could still take it there, so this doesn't show that holes are captured slowly.", "A level that involves a strongly relaxed state can depend on the cell. "]}, "run_times": ["HSE06 relaxation and search for lower electronic states in our DFT code, 4 runs (145 atoms): 17 to 40 s each on one H100.", "HSE06 in our DFT code: both charges' relaxations, the points of both curves, and the searches for lower electronic states (145 atoms): 168 s on one H100.", "HSE06 relaxation of the perfect supercell, and band edges in the primitive cell, in our DFT code (144 atoms): 15 s on one H200.", "HSE06 electron–phonon couplings with the band edges in our DFT code (145 atoms): 107 s on one H100.", "DD-r²SCAN in our DFT code: both charges' relaxations, the points of both curves, and the searches for lower electronic states (145 atoms): 309 s on one H100.", "DD-r²SCAN relaxation of the perfect supercell, and band edges in the primitive cell, in our DFT code (144 atoms): 14 s on one H200.", "HISS in our DFT code: both charges' relaxations, the points of both curves, and the searches for lower electronic states (145 atoms): 250 s on one H100.", "HISS relaxation of the perfect supercell, and band edges in the primitive cell, in our DFT code (144 atoms): 24 s on one H200.", "r²SCAN in our DFT code: both charges' relaxations, the points of both curves, and the searches for lower electronic states (145 atoms): 816 s on 32 vCPUs (Intel Xeon 6975P-C).", "r²SCAN relaxation of the perfect supercell, and band edges in the primitive cell, in our DFT code (144 atoms): 10 s on 32 vCPUs (AMD EPYC)."]}